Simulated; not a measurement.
{"step": "IrCl3* → IrCl2* + Cl*", "covered_by": "B*, 22 in the cell, or 21.3 a nm²", "face": "Ir(111)", "about": "Part of a network of reactions for the thermal atomic layer deposition of Ir on itself. The slab was cut from the crystal at rev-vdW-DF2's lattice (a = 3.859 Å), and is 11.1 Å thick, with its lowest 67% of atoms held. In rev-vdW-DF2's tests of this slab with Cl, CO and an adatom, a finer k-mesh than the energies' moved an energy of adsorption by up to 0.02 eV (1.0%), a wider cell (where the site was the same) by 0.05 eV (2.3%), and more held layers by 0.06 eV (2.9%), where the percentages are of those energies' mean size.", "method": "Plane-wave PAW DFT in our DFT code. rev-vdW-DF2 made the structures and vibrations, from starts that learned potentials proposed, and r²SCAN+rVV10, optB88-vdW and RPBE are single points on those structures. optB88-vdW is close kin to rev-vdW-DF2, so their agreement shows little. RPBE has no dispersion, so it binds large fragments too weakly, to the slab and to each other. A star marks what is adsorbed. Energies are electronic, with no zero-point energy unless they say so. PET-MAD ran with D3 dispersion. The slab is Ir96, with its lowest 64 atoms held, in a cell of 1.03 nm² by 30 Å, with a dipole correction. Its k-mesh is 2×2 shifted for structures and 3×3 shifted for energies, which are extrapolated from a Gaussian smearing of 0.2 eV. Each energy had a search for lower electronic states. rev-vdW-DF2's also tested for a magnet, and the other methods have spin only where it found one. In a bond or a structure the slab's atoms are marked (s) and the layer's (l), and z is from the slab's highest atom under the layer alone. Atoms count as bonded within 1.22 times the sum of their covalent radii plus 0.1 Å, and hollows of different stacking aren't told apart. Wavenumbers are with the slab held still, so by the reduced mass the stretch of a bond to one of its atoms is too low, by up to about half where that atom is much the lighter. The layer is held still too, so the stretch of a heavy atom's bond to one of its light atoms can be several times too low. The layer serves as the surface. Its atoms stay near their places in the lowest arrangement found in which all touch the slab, and none of the slab's moves by over about 1.8 Å. Each energy is taken against that layer alone. Whatever the equation names is added to the whole layer. Whether such a layer would form, or last at a process's temperature, isn't tested here. Each reactant and product is at its lowest found, in a cell of its own with the whole layer.", "the_layer_alone_in_rev-vdW-DF2": {"copies_by_their_bonds": {"B to 3 Ir": 10, "B to 2 Ir": 6, "B to 1 Ir": 5, "B to 7 Ir": 1}, "contacts_of_bonding_length_between_copies": {"B–B": 33}, "copies_under_a_slab_atom": 1, "it_rebuilds_the_face": "It moves atoms of the slab by up to about 1.4 Å."}, "search": "The learned potential PET-MAD began 18 scans and 40 guesses with the bonds half made, and refined the lowest. DFT tried 2 of its lowest paths, and a lower one may exist. Moves between sites are taken to be faster than the step.", "known_errors": ["Against 15 barriers of small molecules on Ru, Rh, Ir and NiAl, derived from measurements (three are those of functionals that match molecular beams, one of them RPBE), the mean absolute error was 0.41 eV (46% of the mean size) in rev-vdW-DF2, 0.50 (55%) in r²SCAN+rVV10, 0.35 (39%) in optB88-vdW and 0.16 (18%) in RPBE. On average rev-vdW-DF2 put the 7 from the gas 0.56 eV (77%) too low, the 5 splittings on the surface 0.29 eV (31%) too low and the 3 recombinations 0.28 eV (22%) too high. In rev-vdW-DF2, 29 differences between them of over 0.2 eV (0.87 on average) were 58% off, and 86% had the right sign. So rev-vdW-DF2 missed our pass mark (0.2 eV and 25%, with differences under 50% off and 85% right in sign). RPBE met it. Trends between faces are barely tested. No measured case had a halogen, a precursor or a large ligand, or was on Mo or a silicide.", "In all 26 whole reactions that were checked against tabulated enthalpies (of metal halides, carbonyls and RuO₄), all four methods put the way from the gaseous precursor to the film too far uphill, by a mean 1.6 to 1.9 eV a molecule (47% to 57% of the mean size). Their spread doesn't show this error, and how it's shared among the steps is unknown.", "That check is of clean faces. Among spectators only two values were checked, water's binding among O on Ru and CO's barrier to burning among O on Rh (with 0.44 of a layer, against the measured 0.5), and the mean absolute error was 0.18 eV (20% of the mean size) in rev-vdW-DF2, 0.33 (37%) in r²SCAN+rVV10, 0.18 (21%) in optB88-vdW and 0.27 (30%) in RPBE. These are too few for a pass.", "A lower arrangement may exist. A fragment that is no step's reactant has seldom had such a start.", "Of 161 random states and tops on covered faces, a search twice as long from another seed found one lower by over 0.1 eV for 29 (18%), by 1.12 eV at most, and only a higher one for 25. It found one for 1 of the 2 that had none.", "In 14 random cases with no spin in the narrower cells, VASP's r²SCAN+rVV10 gave the saddles' heights over their two ends within 0.008 eV of this program's on average (1.0% of their mean size), and 0.04 eV at worst."], "outcome": "The top is a saddle that was converged on DFT's forces, with a negative curvature along its mode. DFT relaxations from its two sides gave the structures before and after it. Those could stop at 0.05 eV/Å, so either may be a shelf and no true minimum.", "top_above_the_reactants_eV": {"covered": {"rev-vdW-DF2": 0.41, "r²SCAN+rVV10": 0.41, "optB88-vdW": 0.27, "RPBE": 0.42, "range": "0.15 eV, 40% of their mean size (0.14 eV without RPBE)"}}, "top_above_the_free_molecule_eV": {"covered": {"rev-vdW-DF2": -5.33, "r²SCAN+rVV10": -5.54, "optB88-vdW": -5.12, "RPBE": -3.52, "range": "2.02 eV, 41% of their mean size (0.42 eV without RPBE)", "signs": "agree"}, "clean": {"rev-vdW-DF2": -4.34, "r²SCAN+rVV10": -4.66, "optB88-vdW": -4.21, "RPBE": -2.62}}, "rise_of_the_top_from_the_clean_face_eV": {"rev-vdW-DF2": -0.99, "r²SCAN+rVV10": -0.88, "optB88-vdW": -0.91, "RPBE": -0.9, "range": "0.11 eV, 12% of their mean size (0.11 eV without RPBE)", "signs": "agree"}, "rates": {"about": "By transition-state theory, at kT/h over the highest in free energy of the top and the two sides, with no tunnelling, diffusion or count of equivalent paths. Where two fragments meet, a constant is per site, and is to be multiplied by both coverages. The adsorbate's atoms vibrate harmonically on a rigid slab, with imaginary modes and those under 50 cm⁻¹ raised to that, which understates the entropy of what is loosely bound. They leave out the layer's own vibrations and the entropy of its arrangements. The products apart have no energy here, so no rise to them is counted.", "°C": [200, 300, 400], "forward": {"rev-vdW-DF2_zero_point_change_to_the_top_eV": 0.0, "rev-vdW-DF2_prefactor_over_the_top_at_300_°C_per_s": "1.9e+12", "log10_rate_constant_per_s": {"rev-vdW-DF2": [8.0, 8.7, 9.3], "r²SCAN+rVV10": [8.0, 8.7, 9.3], "optB88-vdW": [9.4, 9.9, 10.3], "RPBE": [7.8, 8.6, 9.2], "range": [1.6, 1.3, 1.1], "range_without_RPBE": [1.4, 1.2, 1.0]}}, "from_the_gas": {"about": "Of an ideal gas that is trapped at every collision, and then either leaves or takes this step, on 15 sites a nm².", "collisions_per_site_and_s_at_10_Pa": [4700.0, 4200.0, 3900.0], "log10_chance_per_collision": {"rev-vdW-DF2": [0.0, 0.0, 0.0], "r²SCAN+rVV10": [0.0, 0.0, 0.0], "optB88-vdW": [0.0, 0.0, 0.0], "RPBE": [0.0, 0.0, 0.0], "range": [0.0, 0.0, 0.0], "range_without_RPBE": [0.0, 0.0, 0.0]}}}, "in_rev-vdW-DF2": {"apart": {"IrCl3*": "Ir to 4 B and 1 Ir; Cl to 1 B (×2)"}, "along_the_path": {"before": {"eV_against_the_top_on_the_structures_mesh": -0.02, "parting_Ir1–Cl4_Å": 2.78, "bonded": "Ir to 4 B and 1 Ir; Cl to 1 B (×2)"}, "top": {"eV_against_the_top_on_the_structures_mesh": 0.0, "parting_Ir1–Cl4_Å": 2.89, "bonded": "Ir to 4 B and 1 Ir; Cl to 1 B (×2)"}, "after": {"eV_against_the_top_on_the_structures_mesh": -0.22, "parting_Ir1–Cl4_Å": 4.01, "bonded": "Ir to 4 B and 1 Ir; Cl to 1 B (×2)"}}, "at_the_top": {"bonds_to_the_slab_Å": {"Ir1–B(l)": [1.99, 2.06, 2.27, 2.29], "Ir1–Ir(s)": [2.88], "Cl3–B(l)": [1.88], "Cl4–B(l)": [1.82]}, "own_bonds_Å": {"Ir1–Cl2": 2.31, "Ir1–Cl3": 2.54}, "bader_charge_e": -1.45, "bader_charges_e": {"Ir1": 0.08, "Cl2": -0.43, "Cl3": -0.52, "Cl4": -0.59}, "work_function_eV": {"the_layer_alone": 5.32, "with_it": 5.79}, "wavenumbers_cm-1": "74 80 92 113 124 135 149 192 209 314 328 340", "structure_Å": "Ir1 0.00 0.00 1.64; Cl2 0.12 -0.98 3.72; Cl3 -1.53 1.75 2.67; Cl4 2.38 1.44 2.42; Ir(s) -0.12 0.40 -1.21; B(l) 1.55 -1.49 0.86; B(l) -0.05 -1.29 0.13; B(l) -1.67 -0.88 0.79; B(l) -0.14 1.86 0.34; B(l) -1.33 2.93 1.24; B(l) 3.17 1.09 0.81"}}, "doubts": ["Some of these results are doubtful; see the notes after them."], "notes_on_the_results": {"doubts": ["IrCl3* moves an atom of the slab or the layer by 0.83 Å, so it doesn't simply lie on the face as that was cut.", "On PET-MAD 31 of 112 starts of IrCl3* broke up, so it may split as it lands. Its state is only the lowest that stayed whole.", "On a rigid slab the saddle has no imaginary mode, so its lowest one is left out of the rates.", "The top moves distant atoms of the slab or the layer by up to 0.5 Å, so its energy may include a change of the face itself."]}, "run_times": ["a search for a fragment's layers with the learned potential PET-MAD (120 atoms): 2,383 s on 16 vCPUs (AMD EPYC).", "anneals by molecular dynamics, and relaxations with a learned potential, and not DFT (118 atoms): 111 s on one shared H100.", "relaxations with a learned potential, and not DFT (118 atoms): 3 s on one shared H100.", "rev-vdW-DF2 relaxation of a slab in our DFT code, 5 runs (118 atoms): 94 to 218 s each on 16 vCPUs (AMD EPYC).", "rev-vdW-DF2 single point on a slab in our DFT code, with a search for lower electronic states, 4 runs (118 to 122 atoms): 68 to 1,174 s each on 16 vCPUs (AMD EPYC, Intel Xeon).", "a search for a fragment's poses with the learned potential PET-MAD (122 atoms): 2,423 s on 16 vCPUs (Intel Xeon).", "a search for a step's saddles with the learned potential PET-MAD (122 atoms): 1,550 s on 16 vCPUs (AMD EPYC).", "rev-vdW-DF2 search for a saddle and its ends in our DFT code, with the learned potential PET-MAD choosing the steps (122 atoms): 2,819 s on 16 vCPUs (AMD EPYC).", "r²SCAN+rVV10 single point on a slab in our DFT code, with a search for lower electronic states, 2 runs (118 to 122 atoms): 435 to 891 s each on 16 vCPUs (AMD EPYC, Intel Xeon).", "optB88-vdW single point on a slab in our DFT code, with a search for lower electronic states, 2 runs (118 to 122 atoms): 110 to 145 s each on 16 vCPUs (AMD EPYC, Intel Xeon).", "RPBE single point on a slab in our DFT code, with a search for lower electronic states, 2 runs (118 to 122 atoms): 77 to 83 s each on 16 vCPUs (AMD EPYC).", "rev-vdW-DF2 force constants of an adsorbate by finite differences in our DFT code (122 atoms): 751 s on 16 vCPUs (AMD EPYC)."]}